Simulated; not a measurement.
{"formula": "Li3MnPtO6", "space_group": "C2", "property": "magnetic ground state among collinear orders", "method": {"name": "r²SCAN", "program": "dft", "known_error": "On oxides and halides that come out as metals without a U in our tests, it told rightly whether a magnet has a net moment or is an antiferromagnet in 25 of 44, and gave moments to 32 of 38 that have no magnetic order. Its competing phases and elements may have used any of our builds. Put on one zero, their energies agreed within 0.13 meV per atom in nine of ten, but about one magnetic run in fifty ended in another state."}, "notes": ["The moments are spins alone, and a site's is that within a sphere whose radius is about 0.4 of its atom's shortest bond.", "A label such as O1 counts that element's sites, in the structure's order.", "The values with spin–orbit coupling rest on a further run, with no atom moved and the spins started along c. All the others leave it out.", "The polarisation is averaged over about 0.1 eV.", "In our tests r²SCAN made most magnetic metals' net moments too large, a few by over half. A weak moment can be several times too large, and even a large one may not be real.", "Without a U, r²SCAN can turn an insulating oxide or halide with moments into a metal."], "caution": "Some of these results are doubtful; see the notes after them.", "values": {"magnetic_order": "ferrimagnetic", "kind_of_order_is_decided_in_this_method": true, "net_moment_μB_per_formula_unit": 2.0, "magnetisation_T": 0.22, "site_moments_μB": {"Mn": 2.48, "Pt": -0.27, "O1": -0.05, "O2": -0.17}, "spin_polarisation_at_fermi_level_percent": 96, "whole_band_gap_of_the_insulating_spin_eV": 2.5, "with_spin_orbit": {"sizes_of_spin_moments_μB": {"Mn": 2.48, "Pt": 0.2, "O": {"from": 0.01, "to": 0.14}}, "net_spin_moment_μB_per_formula_unit": 2.22}, "without_it_on_the_same_k_points": {"sizes_of_spin_moments_μB": {"Mn": 2.48, "Pt": 0.27, "O": {"from": 0.0, "to": 0.17}}, "net_spin_moment_μB_per_formula_unit": 2.0}, "list_of_orders": [{"order": "spins opposed in half of the Mn–Mn pairs at 5.00 Å and none at 5.17 Å", "energy_meV_per_magnetic_atom": -29}, {"order": "spins opposed in half of the Mn–Mn pairs at 5.00 Å and all at 5.17 Å", "energy_meV_per_magnetic_atom": -29}, {"order": "parallel spins on Mn with Pt opposed", "energy_meV_per_magnetic_atom": -28}, {"order": "spins opposed in none of the Mn–Mn pairs at 5.00 Å and all at 5.17 Å", "energy_meV_per_magnetic_atom": -21}, {"order": "spins opposed in all of the Mn–Mn pairs at 5.00 Å and all at 5.17 Å", "energy_meV_per_magnetic_atom": -12.8}, {"order": "parallel spins", "energy_meV_per_magnetic_atom": 0}]}, "structure": {"cell": {"a": 5.117, "b": 8.602, "c": 5.163, "beta": 111.65}, "sites": [["Li", "2a", 0, 0, 0], ["Li", "2a", 0, 0.3415, 0], ["Li", "2b", 0, 0.5022, 0.5], ["Mn", "2b", 0, 0.8229, 0.5], ["Pt", "2b", 0, 0.1644, 0.5], ["O", "4c", 0.219, 0.9852, 0.7207], ["O", "4c", 0.235, 0.8229, 0.2845], ["O", "4c", 0.2453, 0.1737, 0.2747]], "relaxed_in": "r²SCAN", "starting_structure": "a calculated one from the Open Quantum Materials Database"}, "ground_state": {"method": "r²SCAN", "program": "dft", "energy_above_hull_meV_per_atom": 83}, "notes_on_the_results": {"notes": ["By their coarse meshes of k-points, the list's energies can be several meV off.", "This is the lowest state found from 18 collinear starts. The list's distances and energies, per Mn, are from rougher runs with fewer k-points, on the structure relaxed from parallel spins. With the two compared states relaxed and with the full k-points, the best other state whose large spins aren't parallel (spins opposed in none of the pairs at 5.00 Å and all at 5.17 Å) lies 5.9 meV per Mn higher. The list leaves out further states, from −10.7 up.", "It is a half-metal, with its gap in the minority spin.", "Spin–orbit coupling takes the ground state's density of states at the Fermi level from 0.14 to 0.23 per eV per atom."]}}